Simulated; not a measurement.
{"formula": "PdAs2", "space_group": "C2/c", "property": "lattice thermal conductivity", "of": {"temperature_K": 600}, "method": {"name": "the phonons' Boltzmann equation with three-phonon, four-phonon and isotope scattering, and wave-like tunnelling between branches, on forces from r²SCAN", "program": "The DFT code, phono3py 4.13 and FourPhonon 1.3, with our own scripts for the force constants", "known_error": "In our test of r²SCAN near 300 K on 44 crystals that are bonded in three dimensions, it lay typically 13% above single crystals' measured values and 50% above polycrystals', and one in ten was off by a factor of 2."}, "notes": ["The conductivity is a mean over directions, for the perfect lattice as it is at 0 K, whether or not that survives to this temperature.", "The force constants were fitted to the forces in 244 randomly displaced supercells, with Born charges found by perturbation theory with r²SCAN.", "The strongest bonds set the cubic forces' share, which says little of a loosely held atom.", "The carriers' medians are weighted by the heat that each mode carries, and that of the free path needn't be the product of the other two. These medians follow whichever modes still carry the heat, so more scattering can raise them.", "The carriers' speed along a direction is only its part that way, and the figures that name no direction are of the mean.", "Branches are counted from the lowest at each wavevector.", "The phonons' mesh has 2,178 wavevectors, and a listed mode's share of the heat is that of all its equivalent wavevectors together. The modes nearest Γ also stand for the longer waves that the mesh misses, so their shares, and those of the lowest frequencies, depend on the mesh. The four-phonon rates are sampled at random, so the lifetime and share of a mode that is scattered mostly that way can be far off.", "Tunnelling between branches is in the conductivity, and is left out of the shares of the heat and of the medians.", "The grains' walls are taken to scatter every phonon. The values by axis within one grain include tunnelling.", "Wavevectors q are in the reciprocal axes of the conventional cell."], "caution": "The crystal's structure or ground state is in some doubt; see the notes after the results.", "values": {"conductivity_W_per_m_K": 9.7, "conductivity_by_axis_W_per_m_K": {"a": 7.2, "b": 11, "c": 13}, "principal_conductivities_W_per_m_K": [5.0, 11, 13], "isotopically_pure_conductivity_W_per_m_K": 9.8, "conductivity_in_100_nm_grains_W_per_m_K": 5.6, "conductivity_by_axis_within_one_100_nm_grain_W_per_m_K": {"a": 3.8, "b": 6.8, "c": 7.8}, "frequency_below_which_heat_is_carried_in_100_nm_grains_cm-1": {"50%": 70, "90%": 159}, "percent_of_heat_by_the_lowest_three_branches_in_100_nm_grains": 64, "lattice_thermal_diffusivity_mm2_per_s": 4.8, "isochoric_heat_capacity_MJ_per_m3_K": 2.04, "heat_carriers": {"median_free_path_nm": 65, "median_speed_km_per_s": 2.4, "median_lifetime_ps": 22, "percent_of_heat_capacity_that_carries_half_the_heat": 1.3}, "heat_carriers_along_the_best_direction": {"median_speed_km_per_s": 2.0, "median_lifetime_ps": 19, "percent_of_heat_capacity_that_carries_half_the_heat": 0.98}, "heat_carriers_along_the_worst_direction": {"median_speed_km_per_s": 1.5, "median_lifetime_ps": 48, "percent_of_heat_capacity_that_carries_half_the_heat": 0.32}, "frequency_below_which_heat_is_carried_cm-1": {"50%": 50, "90%": 136}, "percent_of_heat_by_frequency_cm-1": {"0 to 20": 11, "20 to 40": 28, "40 to 60": 21, "60 to 80": 13, "80 to 100": 9, "100 to 120": 6, "120 to 140": 4, "140 to 160": 3, "160 to 180": 2, "over 180": 4}, "percent_of_heat_by_branch": {"1": 27, "2": 29, "3": 22, "4": 6, "5": 3, "6": 2, "7 to 18": 11}, "modes_that_carry_the_most_heat": [{"branch": 3, "at": "q = (1/9, 1/11, 0)", "equivalent_wavevectors": 4, "frequency_cm-1": 33, "speed_km_per_s": 5.2, "lifetime_ps": 62, "percent_of_heat": 1.8}, {"branch": 2, "at": "q = (0, 1/11, 1/11)", "equivalent_wavevectors": 4, "frequency_cm-1": 25, "speed_km_per_s": 3.5, "lifetime_ps": 130, "percent_of_heat": 1.6}, {"branch": 3, "at": "q = (0, 1/11, 0)", "equivalent_wavevectors": 2, "frequency_cm-1": 29, "speed_km_per_s": 5.9, "lifetime_ps": 78, "percent_of_heat": 1.5}, {"branch": 2, "at": "q = (1/9, 1/11, −1/11)", "equivalent_wavevectors": 4, "frequency_cm-1": 26, "speed_km_per_s": 3.5, "lifetime_ps": 120, "percent_of_heat": 1.5}, {"branch": 3, "at": "q = (0, 0, 1/11)", "equivalent_wavevectors": 2, "frequency_cm-1": 30, "speed_km_per_s": 6.0, "lifetime_ps": 68, "percent_of_heat": 1.5}, {"branch": 2, "at": "q = (1/9, 0, 0)", "equivalent_wavevectors": 2, "frequency_cm-1": 11, "speed_km_per_s": 2.4, "lifetime_ps": 360, "percent_of_heat": 1.3}, {"branch": 1, "at": "q = (1/9, 0, −1/11)", "equivalent_wavevectors": 2, "frequency_cm-1": 12, "speed_km_per_s": 2.4, "lifetime_ps": 360, "percent_of_heat": 1.3}, {"branch": 3, "at": "q = (0, 1/11, 1/11)", "equivalent_wavevectors": 4, "frequency_cm-1": 42, "speed_km_per_s": 5.8, "lifetime_ps": 34, "percent_of_heat": 1.2}], "heat_capacity_weighted_anharmonic_linewidth_percent_of_frequency": 1.1, "cubic_forces_at_classical_thermal_displacements_percent_of_harmonic": 21, "four_phonon_percent_of_heat_carrying_phonons_scattering": 18, "tunnelling_percent_of_conductivity": 1}, "structure": {"cell": {"a": 7.159, "b": 6.207, "c": 6.223, "beta": 120.17}, "sites": [["Pd", "4c", 0.25, 0.25, 0], ["As", "8f", 0.1958, 0.1154, 0.3337]], "relaxed_in": "r²SCAN", "starting_structure": "a calculated one from the Alexandria database"}, "ground_state": {"method": "r²SCAN", "program": "dft", "energy_above_hull_meV_per_atom": 14, "magnetic_order": "none"}, "notes_on_the_results": {"notes": ["The direction of the lowest principal value lies 1° from the normal to b and c.", "The conductivity would be 27% higher without four-phonon scattering, and 1% lower in the relaxation-time approximation.", "Our own correction for the longest sound waves, which phono3py's mesh samples poorly, gives 10% of the conductivity.", "By the fitted force constants, the lowest optical mode at Γ is 81 cm⁻¹, with 95% of its kinetic energy on Pd; and the lowest mode of the waves that double the cell, at the zone-boundary point q = (1, 0, 0), is 46 cm⁻¹, moving the atoms mostly along b, with 53% of its kinetic energy on Pd and 47% on As. A mode can be low because its atoms are heavy, so these shares needn't show which atom is held most loosely.", "A separate calculation of its harmonic spectrum, by frozen waves, found no imaginary mode at its own wavevectors.", "The remaining notes are on the crystal's structure and ground state.", "The crystal lies 14 meV per atom above another structure of this formula, a measured one (COD 9012346) in space group Pa-3.", "At its size, the gap in r²SCAN is typically 20 to 40% too narrow, by our tests, and can be under half the real one."]}, "run_times": {"this_property": ["Drawing of randomly displaced supercells: 1 s on 4 vCPUs (AMD EPYC).", "r²SCAN single point, 234 runs: from 19 s (18 atoms, 18 k-points) to 96 s (18 atoms, 24 k-points) on 4 vCPUs (Intel Xeon), summing to 2.4 h.", "r²SCAN single point, 14 runs: from 11 s to 34 s (both of those: 30 atoms, 16 k-points) on 16 vCPUs (Intel Xeon), summing to 4.0 min.", "r²SCAN DFPT permittivity and Born charges with their ground state (6 atoms, 324 k-points, 900-point k-mesh for the density and further k-points of its own for the field's response): 89 s on 16 vCPUs (Intel Xeon).", "phono3py and FourPhonon, phonon Boltzmann transport with three-phonon scattering and randomly sampled four-phonon processes, after a fit of force constants to given forces (6 atoms, 2,178 three-phonon q-points): 8.3 min on 16 vCPUs (AMD EPYC).", "Together these used 13 vCPU-hours."]}}